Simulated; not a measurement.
{"formula": "YSe3", "space_group": "C2", "property": "electric field gradients and quadrupole couplings", "method": {"name": "r²SCAN+rVV10", "program": "dft", "known_error": "In our tests on 74 crystals, 83 quadrupole couplings of various elements lay typically 10% from the measured ones, and within 25% four times in five, though small ones can be far off."}, "notes": ["The gradients are for atoms at rest. Vzz is the tensor's principal value of largest size. A site's number counts its element's sites in the structure's order."], "caution": "The crystal's structure or ground state is in some doubt; see the notes after the results.", "values": {"sites": {"Y": {"Vzz_1e21_V_per_m2": -2.44, "asymmetry": 0.67}, "Se1": {"Vzz_1e21_V_per_m2": -57.7, "asymmetry": 0.37, "Vzz_axis": "at 87° to its shortest bond (to Se)"}, "Se2": {"Vzz_1e21_V_per_m2": 55.5, "asymmetry": 0.27, "Vzz_axis": "towards a neighbouring Se"}, "Se3": {"Vzz_1e21_V_per_m2": -2.97, "asymmetry": 0.55, "Vzz_axis": "at 81° to its shortest bond (to Y)"}}}, "structure": {"cell": {"a": 18.651, "b": 5.58, "c": 4.197, "beta": 91.63}, "sites": [["Y", "4c", 0.1814, 0, 0.2819], ["Se", "4c", 0.061, 0.7503, 0.6204], ["Se", "4c", 0.0818, 0.1471, 0.7702], ["Se", "4c", 0.213, 0.5016, 0.2161]], "relaxed_in": "r²SCAN+rVV10", "starting_structure": "a calculated one from the Alexandria database"}, "ground_state": {"method": "r²SCAN+rVV10", "program": "dft", "energy_above_hull_meV_per_atom": 67, "magnetic_order": "none"}, "notes_on_the_results": {"notes": ["By Löwdin's projections, Se1's p orbital along the axis of Vzz holds 1.80 electrons, and the two across it 1.14 each on average; Se2's p orbital along the axis of Vzz holds 1.00 electrons, and the two across it 1.67 each on average; Se3's p orbital along the axis of Vzz holds 1.61 electrons, and the two across it 1.58 each on average. These counts move charge from anions to cations, so they compare only between sites with like neighbours, and to about 0.03 electron. In our tests such counts followed large changes of a gradient, but not always those of about 10%.", "The remaining notes are on the crystal's structure and ground state.", "Another structure of this formula, one built by analogy with a form of YTe₃, in space group Cmcm, lies 50 meV per atom below the crystal.", "At its size, the gap in r²SCAN+rVV10 is typically 20 to 40% too narrow, by our tests, and can be under half the real one."]}, "run_times": {"this_property": ["r²SCAN+rVV10 single point with electric field gradients (8 atoms, 192 k-points): 34 s on 4 vCPUs (AMD EPYC).", "r²SCAN+rVV10 single point (8 atoms, 192 k-points): 45 s on 4 vCPUs (AMD EPYC).", "Together these used 5.3 vCPU-minutes."]}}